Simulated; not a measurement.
{"what": "The least recoil energy that knocks MgCl off a surface, as in sputtering and in the ion step of plasma atomic layer etching", "surface": "bare MgO(100), then modified (O replaced by 2 Cl: 4 in the cell, or 2.8 per nm²)", "kick": "It's given to the group MgCl, led by its Mg, with ligands that it shared with its neighbours, along the outward normal. All its atoms get the same velocity, whereas a real collision usually hits one. Of a recoil of the Mg alone, only 41% would be the motion of the group as a whole, so its threshold could be quite different.", "series": "Other records change the material, its ending, the modifier, its coverage, the kicked atoms or the angle.", "method": "Born–Oppenheimer molecular dynamics in plane-wave PAW DFT, with r²SCAN in VASP, a cutoff of 400 eV and no dipole correction. It has Γ alone, Gaussian smearing of 0.08 eV, whose free energy it follows, and the PAW files Cl, Mg and O.", "search": "The kicked atoms are given one common velocity, and the rest start still, at 0 K. Velocity Verlet moves them on VASP's forces, with no thermostat and a time step that keeps each move under about 0.1 Å. As bonds stretch, the electrons are solved again from spin-polarised starts, and a lower state is taken. A trial near the threshold then goes back to about where that state became the lower. The energy that it still gains is added to the outward motion of the kicked atoms and their ligands. A trial ends once the leading atom has turned back, or has come clear, with whatever it carries, by 2.5 Å more than the covalent radii's sum and at least 4 Å, or by 0.8 Å less once it's over the whole slab and pulled by under 0.2 eV/Å. One that does neither in 1.6 ps or 700 steps, or that nears the slab's next image, counts as not leaving. One that is clear counts as leaving if it has energy to spare. That is its kinetic energy along the normal, less the binding that remains and the numerical drift of the total energy, of which a hot molecule, or one with atoms that weren't kicked, is charged only its rise's share. The binding comes from the slab and the fragment calculated apart, each neutral and as it stands. Kicks are tried until one that takes it off and one that doesn't lie within 6%. That assumes that a stronger kick never does less, which can fail where the atom runs into others or can take them with it. Where that seemed likely, a weaker kick was tried too.", "limits": "This is one site and one direction, and counts only the first flight. What leaves is taken to be neutral, and the electrons stay in their lowest state that was found. Their total spin is free to change, which a real flight may be too quick for, and would then cost more. There are no vibrations, which would spread the threshold, and no spin–orbit coupling, which would lower it for a heavy open-shell atom. It isn't the ion energy at which sputtering begins, since an ion passes on only part of its energy, and that has to be turned outwards.", "check_against_measurements": "Three thresholds in r²SCAN were checked against electron-beam damage. A threshold's largest part is the energy to free an atom, which was checked by 24 elements' cohesive energies, without zero-point or spin–orbit terms. In r²SCAN those are a mean of 0.36 eV (6%) off, and the differences between elements 0.51 eV (25%), of which 94% have the right sign. The three thresholds meet the marks that were set beforehand, and those differences miss theirs, of 20%. Neither check has a surface of this sort, so it's unchecked.", "slab": "Mg₄₈Cl₈O₄₄, over 141 Å². The slab was cut from the bulk crystal, with 3 planes, of which the lowest is held. Its back is bare and relaxed. The modified layer is the lowest, in r²SCAN+rVV10 in our DFT code, of those that learned potentials proposed after 14,248 trial structures. A plasma leaves a layer that is less ordered, and often thicker. Its lattice is r²SCAN+rVV10's, from our DFT code. Its free atoms were relaxed in r²SCAN in VASP, to a largest force of 0.03 eV/Å.", "threshold_in_r²SCAN": {"eV": 12.5, "between_eV": [12.12, 12.84], "found": "as the middle of those two kicks, to within 2.9%", "the_Mg_leaves_just_above_it_as": "MgCl₂"}, "doubts": ["Some of these results are doubtful; see the notes after them."], "the_kicked_atoms": {"about": "In r²SCAN, before the kick. Bonds are judged by distance, up to 1.25 times the covalent radii's sum, but none is counted between a compound's cations, and only one for an H on a non-metal. Bader's charges scatter by about 0.1 e between like atoms.", "kicked_mass_Da": 59.8, "depth_of_the_Mg_under_the_highest_atom_Å": 0.4, "bonds_to_the_rest_Å": {"Mg–O": [2.11], "Mg–Cl": [2.3, 2.3], "Cl–Mg": [2.56]}, "bonds_within_the_group_Å": {"Mg–Cl": [2.3]}, "Bader_charges_e": {"the_kicked_Mg": 1.64, "the_whole_group": 0.8, "mean_of_the_atoms_that_hold_it": {"Cl": -0.85, "Mg": 1.67, "O": -1.68}}, "the_slab's_gap_on_these_k_points_eV": 4.13}, "frozen_removal_energy": {"about": "The energy to take the kicked atoms far away with every atom frozen, theirs and the slab's, as single points on the r²SCAN structure. The slab and the free atoms are each neutral, and each the lowest that a few starting spins led to. The other methods start from r²SCAN's electronic states, and only rVV10 has long-range dispersion. Nothing relaxes, so it's more than a desorption energy.", "eV": {"r²SCAN": 7.14, "r²SCAN+rVV10": 7.35, "PBEsol": 6.85, "RPBE": 5.95, "HSE06": 7.1}, "the_methods": "agree that it costs energy", "spread_eV": 1.4, "spread_%_of_r²SCAN's": 19.6, "moments_in_r²SCAN_μB": {"free MgCl": 1, "the slab that is left": 1.0}}, "trials_in_r²SCAN": [{"kick_eV": 10.29, "outcome": "MgCl₃ comes clear, but would fall back", "after_fs": 194, "steps_calculated": 99, "highest_rise_of_the_group's_centre_Å": 5.6, "kinetic_energy_along_the_normal_eV": 1.71, "binding_that_remains_eV": 4.07, "spare_eV": -2.43, "drift_of_the_total_energy_%_of_the_kick": 1.2}, {"kick_eV": 12.12, "outcome": "MgCl₃ comes clear, but would fall back, and is so stretched that it may come apart", "after_fs": 254, "steps_calculated": 140, "highest_rise_of_the_group's_centre_Å": 6.47, "kinetic_energy_along_the_normal_eV": 1.46, "binding_that_remains_eV": 3.14, "spare_eV": -1.75, "drift_of_the_total_energy_%_of_the_kick": 1.3}, {"kick_eV": 12.84, "outcome": "MgCl₂ leaves", "after_fs": 196, "steps_calculated": 112, "highest_rise_of_the_group's_centre_Å": 6.92, "kinetic_energy_along_the_normal_eV": 2.43, "binding_that_remains_eV": 0.38, "spare_eV": 1.95, "drift_of_the_total_energy_%_of_the_kick": 1.2}, {"kick_eV": 13.6, "outcome": "MgCl₂ leaves", "after_fs": 155, "steps_calculated": 97, "highest_rise_of_the_group's_centre_Å": 6.45, "kinetic_energy_along_the_normal_eV": 3.24, "binding_that_remains_eV": 0.61, "spare_eV": 2.55, "drift_of_the_total_energy_%_of_the_kick": 0.8}, {"kick_eV": 15.25, "outcome": "MgCl leaves", "after_fs": 146, "steps_calculated": 103, "highest_rise_of_the_group's_centre_Å": 7.22, "kinetic_energy_along_the_normal_eV": 3.75, "binding_that_remains_eV": 0.6, "spare_eV": 3.09, "gained_by_changes_of_spin_state_eV": 0.02, "drift_of_the_total_energy_%_of_the_kick": 0.5}, {"kick_eV": 16.09, "outcome": "MgCl leaves", "after_fs": 120, "steps_calculated": 88, "highest_rise_of_the_group's_centre_Å": 6.6, "kinetic_energy_along_the_normal_eV": 5.59, "binding_that_remains_eV": 0.46, "spare_eV": 5.07, "gained_by_changes_of_spin_state_eV": 0.01, "drift_of_the_total_energy_%_of_the_kick": 0.4}, {"kick_eV": 16.97, "outcome": "MgCl leaves", "after_fs": 107, "steps_calculated": 85, "highest_rise_of_the_group's_centre_Å": 6.34, "kinetic_energy_along_the_normal_eV": 7.0, "binding_that_remains_eV": 0.4, "spare_eV": 6.54, "gained_by_changes_of_spin_state_eV": 0.02, "drift_of_the_total_energy_%_of_the_kick": 0.4}], "the_slowest_flight_that_left": {"about": "In r²SCAN, after the kick of 12.84 eV. The rise, the kinetic energy and the pull are along the normal, for the centre of mass of the kicked atoms with any ligands that hung on them, less any that have broken away. Their moment is that within the PAW spheres, which hold only part of it.", "columns": ["fs", "rise_Å", "kinetic_energy_eV", "the_cell's_potential_energy_eV", "pull_back_eV_per_Å", "moment_μB"], "rows": [[8.32, 0.53, 12.36, 0.48, 1.22, 0.0], [16.88, 1.07, 11.69, 1.06, 1.37, 0.0], [24.08, 1.5, 11.01, 1.55, 1.78, 0.0], [32.76, 2.01, 10.0, 2.18, 2.17, 0.0], [42.88, 2.56, 8.73, 2.9, 2.36, 0.0], [51.54, 3.01, 7.67, 3.42, 2.42, 0.0], [63.13, 3.56, 6.31, 3.86, 2.52, 0.0], [73.42, 4.0, 5.18, 4.26, 2.61, 0.0], [87.19, 4.52, 3.78, 5.02, 2.76, 0.0], [103.87, 5.04, 2.32, 5.8, 2.81, 0.0], [125.14, 5.54, 1.28, 6.26, 0.06, 0.0], [145.71, 6.01, 2.11, 6.43, -0.01, 0.0], [167.09, 6.52, 1.19, 7.14, 2.51, 0.0]], "hardest_pull_eV_per_Å": 2.83, "at_a_rise_of_Å": 4.95, "as_MgCl₂_comes_clear": {"angle_from_the_normal_deg": 13, "kinetic_energy_of_its_sideways_motion_eV": 0.13, "kinetic_energy_of_its_rotation_and_vibration_eV": 3.31, "kinetic_energy_of_the_slab_eV": 0.57, "largest_move_of_an_atom_of_the_slab_Å": 1.66}}, "tests_of_the_method": {"The frozen removal energy in r²SCAN on a shifted 2×2 mesh": {"eV": 7.14, "difference_eV": 0.0, "difference_%": 0.0}}, "structure": {"about": "In Å, with atoms counted from 0.", "cell": [[11.866, 0.0, 0.0], [0.0, 11.866, 0.0], [0.0, 0.0, 21.0]], "symbols": ["Mg", "Mg", "Mg", "Mg", "Mg", "Mg", "Mg", "Mg", "Mg", "Mg", "Mg", "Mg", "Mg", "Mg", "Mg", "Mg", "O", "O", "O", "O", "O", "O", "O", "O", "O", "O", "O", "O", "O", "O", "O", "O", "Mg", "Mg", "Mg", "Mg", "Mg", "Mg", "Mg", "Mg", "Mg", "Mg", "Mg", "Mg", "Mg", "Mg", "Mg", "Mg", "O", "O", "O", "O", "O", "O", "O", "O", "O", "O", "O", "O", "O", "O", "O", "O", "Mg", "Mg", "Mg", "Mg", "Mg", "Mg", "Mg", "Mg", "Mg", "Mg", "Mg", "Mg", "Mg", "Mg", "Mg", "Mg", "O", "O", "O", "O", "O", "O", "O", "O", "O", "O", "O", "O", "Cl", "Cl", "Cl", "Cl", "Cl", "Cl", "Cl", "Cl"], "positions": [[11.847, 11.859, 2.04], [11.847, 2.96, 2.04], [11.847, 5.926, 2.04], [11.847, 8.892, 2.04], [2.948, 11.859, 2.04], [2.948, 2.96, 2.04], [2.948, 5.926, 2.04], [2.948, 8.892, 2.04], [5.915, 11.859, 2.04], [5.915, 2.96, 2.04], [5.915, 5.926, 2.04], [5.915, 8.892, 2.04], [8.881, 11.859, 2.04], [8.881, 2.96, 2.04], [8.881, 5.926, 2.04], [8.881, 8.892, 2.04], [1.464, 1.476, 2.0], [1.464, 4.442, 2.0], [1.464, 7.408, 2.0], [1.464, 10.375, 2.0], [4.431, 1.476, 2.0], [4.431, 4.442, 2.0], [4.431, 7.408, 2.0], [4.431, 10.375, 2.0], [7.397, 1.476, 2.0], [7.397, 4.442, 2.0], [7.397, 7.408, 2.0], [7.397, 10.375, 2.0], [10.364, 1.476, 2.0], [10.364, 4.442, 2.0], [10.364, 7.408, 2.0], [10.364, 10.375, 2.0], [1.455, 1.484, 4.142], [1.464, 4.439, 4.126], [1.437, 7.394, 4.093], [1.436, 10.356, 4.125], [4.468, 1.444, 4.107], [4.413, 4.444, 4.147], [4.413, 7.386, 4.142], [4.461, 10.404, 4.025], [7.398, 1.419, 4.027], [7.418, 4.458, 4.118], [7.405, 7.412, 4.13], [7.394, 10.445, 4.084], [10.336, 1.438, 4.152], [10.388, 4.451, 4.099], [10.377, 7.408, 4.093], [10.327, 10.424, 4.151], [11.858, 11.858, 4.127], [11.851, 2.963, 4.104], [11.842, 5.921, 4.083], [11.829, 8.89, 4.088], [2.999, 11.829, 4.221], [3.0, 2.938, 4.192], [2.951, 5.905, 4.13], [2.983, 8.92, 4.16], [5.914, 11.857, 4.046], [5.933, 2.926, 4.256], [5.904, 5.911, 4.141], [5.904, 8.96, 4.237], [8.832, 11.872, 4.074], [8.844, 2.933, 4.157], [8.892, 5.938, 4.095], [8.84, 8.918, 4.144], [11.864, 11.847, 6.308], [11.849, 2.963, 6.201], [11.841, 5.926, 6.196], [11.817, 8.886, 6.181], [2.692, 11.798, 6.302], [2.772, 3.024, 6.434], [2.852, 5.967, 6.283], [2.78, 8.72, 6.273], [6.018, 15.085, 6.339], [4.163, 4.74, 8.586], [5.975, 5.961, 6.338], [5.875, 8.661, 6.304], [9.42, 11.915, 7.088], [9.041, 3.097, 6.233], [8.908, 5.944, 6.19], [9.002, 8.805, 6.198], [1.45, 1.472, 6.208], [1.422, 4.457, 6.184], [1.371, 7.394, 6.123], [4.411, 4.459, 6.512], [4.41, 7.359, 6.167], [7.434, 7.426, 6.208], [10.385, 1.541, 6.178], [10.404, 4.492, 6.207], [10.374, 7.385, 6.207], [10.367, 10.331, 6.195], [7.472, 4.497, 6.141], [13.288, 10.316, 6.189], [4.638, 13.167, 6.668], [2.662, 6.47, 8.78], [7.378, 10.51, 6.898], [4.228, 10.15, 7.483], [7.662, 13.694, 7.719], [11.112, 11.843, 8.76], [2.89, 2.868, 8.982], [6.288, 5.559, 8.893]], "held_atoms": [0, 1, 2, 3, 4, 5, 6, 7, 8, 9, 10, 11, 12, 13, 14, 15, 16, 17, 18, 19, 20, 21, 22, 23, 24, 25, 26, 27, 28, 29, 30, 31], "kicked_atoms": [73, 98], "direction_of_the_kick": [0, 0, 1], "moves_of_over_0.2_Å_by_the_end_of_the_trial_at_12.84_eV": {"Mg 72": [-0.1, 0.01, 0.32], "Mg 73": [-0.45, 0.09, 5.86], "O 83": [-0.06, 0.01, -0.24], "Cl 92": [-0.32, 0.21, 0.8], "Cl 93": [-0.89, -1.95, 3.83], "Cl 98": [1.57, 3.51, 7.64], "Cl 99": [-0.43, -1.13, 1.14]}}, "notes_on_the_results": {"doubts": ["At 12.12 eV, MgCl₃ came clear with no moment, though it has an odd number of electrons when neutral. So it's probably an ion there, and the binding that remains, 3.14 eV (26% of the kick), includes the cost of making it neutral. As an ion, it may leave after a weaker kick."]}, "run_times": ["r²SCAN relaxation in VASP (100 atoms): 543 s on 16 vCPUs (AMD EPYC).", "single point in VASP (r²SCAN), 11 runs (96 to 100 atoms): 83 to 2,524 s each on 16 vCPUs (AMD EPYC, Intel Xeon).", "single points of a free atom or molecule in VASP, in several spin states (r²SCAN), 8 runs (2 to 4 atoms): 45 to 407 s each on 16 vCPUs (AMD EPYC, Intel Xeon).", "a leg of a r²SCAN trajectory in VASP, 21 runs (100 atoms): 393 to 5,486 s each on 16 vCPUs (AMD EPYC, Intel Xeon).", "single points in VASP (r²SCAN, r²SCAN+rVV10, PBEsol, RPBE), 2 runs (98 to 100 atoms): 208 to 484 s each on 16 vCPUs (AMD EPYC).", "single points of a free atom or molecule in VASP, in several spin states (r²SCAN, r²SCAN+rVV10, PBEsol, RPBE) (2 atoms): 142 s on 16 vCPUs (Intel Xeon).", "r²SCAN single point in VASP, with Bader's charges by critic2 (100 atoms): 85 s on 16 vCPUs (AMD EPYC).", "single points in VASP (r²SCAN, HSE06), 2 runs (98 to 100 atoms): 347 to 537 s each on 16 vCPUs (AMD EPYC, Intel Xeon).", "single points of a free atom or molecule in VASP, in several spin states (r²SCAN, HSE06) (2 atoms): 69 s on 16 vCPUs (AMD EPYC)."]}